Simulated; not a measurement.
{"material": "amorphous SiO₂/largely crystalline HfO₂ with an oxide layer of 50% Lu and 50% Mo", "family": "dipole layers between amorphous silica and largely crystalline hafnia", "design": {"dopant": "Lu", "codopant": "Mo", "share": 50}, "added_cations_1e14_per_cm2": {"Lu": 3.63, "Mo": 3.63}, "method": "Learned potentials made this structure. NEP89 quenched the two films, and PET-MAD relaxed them, and then, with every mass set to 25 u, melted the middle of the stack at 5000 K, held it at 3200 K for 4.5 ps, cooled it to 1400 K in 9 ps and then to 100 K, and relaxed it. r²SCAN at 500 eV (PAW, Γ point, dipole correction) then relaxed it for up to 12 steps, towards 0.12 eV/Å. Atoms tagged 0 stayed where the potentials put them, and those tagged 2 moved as one body. The undoped stacks' and crystalline oxides' values were calculated beforehand in the DFT code, with the same PAW files. A threshold shift is the vacuum step of a blank, which is the same stack with a layer of HfO₂, less this stack's.", "check_against_measurements": "This method missed its check: for six elements, differences between mean shifts were 0.32 V off, where 0.25 was allowed and predicting no change gives 0.44. That supports a large change's direction, and not its size. The other quantities are unchecked. No measured shift was compared for Lu. No measured shift was compared for Mo.", "limits": "There is no silicon channel, gate metal or fixed charge, and the layer was put at the interface by hand. The potentials have no explicit long-range electrostatics. PET-MAD's energies favour large dipoles more than r²SCAN's do, so it probably exaggerates differences between layers. The slab's free faces can set its gap. The melt's height is fixed by an assumed volume for each oxide, which the added thickness mostly repeats.", "note": "This is one small glass. Its step scatters from glass to glass by 0.6 to 1.2 V, depending on the layer, so only the mean of many is a prediction. A state's shares are as the DFT code divides it among the atoms, and another division would give other shares.", "zero_of_the_shifts": "The blank only adds HfO₂ to HfO₂, which should shift nothing, yet its vacuum step lies 0.26 ± 0.05 V from that of the stack with no layer, for an unknown cause. So the zero of these shifts is unsure by about that much, and those from the blank were mostly more negative than the measured ones. This layer's mean shift is negative from the blank and positive from the stack with no layer, so the calculation doesn't show which way it moves a threshold.", "threshold_shift_of_all_cells_V": {"mean": -0.122, "standard_error": 0.081, "cells": 127, "mean_from_the_stack_with_no_layer": 0.147}, "r2SCAN": {"vacuum_step_hafnia_less_silica_eV": -1.518, "slab_gap_eV": 2.36, "highest_filled_state_shares": {"O": 0.93, "Si": 0.02, "Hf": 0.0, "Mo": 0.01, "Lu": 0.04}, "lowest_empty_state_shares": {"O": 0.39, "Si": 0.0, "Hf": 0.02, "Mo": 0.58, "Lu": 0.01}, "threshold_shift_V": -0.311, "largest_force_left_eV_per_angstrom": 0.375, "dopants": {"Lu": {"effective_coordination_number": 5.56, "oxygen_bond_angstrom": 2.225, "share_of_its_oxygens_on_Si": 0.21, "share_of_its_oxygens_on_Hf": 0.32}, "Mo": {"effective_coordination_number": 4.39, "oxygen_bond_angstrom": 1.823, "share_of_its_oxygens_on_Si": 0.05, "share_of_its_oxygens_on_Hf": 0.37}}, "Si_O_Si_bridges": 46, "oxygens_on_one_Si": 4, "O_O_bonds": 0}, "structure_from_the_learned_potentials": {"cell_angstrom": [10.5, 10.5, 30.0], "elements": "O O Si O O Si O O O O Si Si O Si O O Si Si Si O Si O O O Si Si O O O O Si Si O O O O Si O O O O O Si O Si Si O Si O O O O Si O O O O O O O O Si O Si Si Si O O Si O O O O O Hf O O O O O O Hf Hf Hf Hf O Hf Hf O O O O O O O Hf O Hf O O O O O O Hf O Hf Hf O O Hf O Hf O O O O O Hf Hf Hf O O Hf O O O Hf O O O Hf Hf O O Hf O O O O Hf Hf O O Mo Lu O O O O O O O O Lu O Mo O O O Mo Lu O O Mo O O O Lu O", "tags": "10011100110111100111001010010100011010000001010000110001011001111111010121122121211112211111222221211221122211222122111111112222111221221211222211111111111111111111111111", "positions_angstrom": [[8.651, 5.075, 11.808], [4.109, 6.675, 7.416], [1.584, 4.051, 7.94], [9.215, 10.359, 12.016], [6.508, 6.419, 11.205], [1.535, 4.342, 11.117], [2.352, 7.379, 5.663], [8.678, 5.124, 7.557], [3.737, 2.243, 9.897], [8.798, 3.601, 9.63], [1.629, 8.667, 6.384], [7.914, 6.511, 12.015], [2.186, 0.079, 9.581], [1.497, 9.111, 9.501], [7.253, 1.881, 16.546], [1.655, 8.47, 8.01], [7.398, 9.168, 8.473], [3.663, 8.55, 13.802], [8.174, 1.007, 12.593], [2.799, 3.664, 11.87], [3.836, 0.393, 6.241], [2.869, 3.189, 7.472], [4.327, 8.004, 15.154], [0.127, 3.354, 7.775], [2.819, 6.908, 11.33], [7.943, 5.652, 6.193], [7.91, 9.407, 5.373], [10.468, 9.224, 9.982], [6.96, 10.434, 7.552], [2.314, 8.195, 10.533], [5.672, 6.67, 7.836], [6.789, 10.482, 5.932], [5.194, 10.15, 5.691], [4.718, 10.445, 10.472], [2.181, 9.1, 14.338], [5.534, 3.272, 6.598], [9.118, 9.219, 10.874], [0.074, 8.82, 5.896], [6.182, 8.06, 8.532], [6.534, 6.389, 6.505], [7.602, 4.289, 5.32], [2.514, 9.981, 5.99], [3.943, 3.288, 6.242], [4.448, 9.745, 13.055], [9.007, 8.393, 6.098], [5.137, 0.304, 12.033], [3.984, 0.674, 7.847], [2.973, 6.073, 6.41], [8.116, 2.613, 7.223], [3.692, 1.853, 5.488], [0.184, 3.563, 11.541], [1.732, 4.304, 9.525], [9.042, 3.619, 8.071], [3.614, 4.779, 5.588], [7.008, 1.477, 5.287], [4.007, 6.208, 10.48], [8.846, 6.849, 5.546], [1.56, 5.906, 11.548], [7.75, 6.736, 13.585], [8.65, 8.45, 7.697], [5.913, 5.393, 8.804], [3.679, 0.7, 9.431], [8.285, 2.379, 11.726], [9.091, 3.652, 11.205], [4.126, 2.949, 11.3], [5.463, 5.497, 10.394], [8.841, 7.716, 11.412], [5.323, 4.018, 11.039], [7.038, 2.917, 6.057], [7.865, 9.635, 9.918], [1.665, 5.462, 7.162], [4.582, 1.803, 12.338], [0.496, 6.011, 24.706], [1.555, 2.609, 20.782], [2.657, 4.303, 20.559], [8.136, 7.753, 22.698], [5.416, 0.757, 22.893], [6.748, 9.54, 20.831], [8.181, 2.501, 24.652], [1.32, 7.813, 18.919], [0.491, 2.512, 24.711], [5.23, 9.598, 19.296], [2.613, 7.73, 20.634], [0.012, 6.071, 19.34], [5.222, 6.034, 19.254], [0.489, 9.514, 24.713], [6.889, 4.252, 24.279], [7.848, 7.774, 20.543], [9.312, 9.518, 21.072], [4.625, 9.277, 17.42], [3.842, 7.549, 19.043], [4.146, 4.216, 19.136], [8.136, 4.25, 22.694], [8.181, 9.498, 24.658], [5.416, 4.257, 22.889], [1.638, 7.763, 24.284], [0.166, 0.759, 22.895], [2.532, 0.813, 20.592], [2.886, 7.768, 22.697], [9.535, 0.202, 16.182], [0.988, 0.781, 19.162], [8.136, 0.749, 22.699], [5.416, 7.76, 22.891], [9.291, 2.418, 20.865], [5.23, 2.479, 19.402], [0.164, 7.762, 22.897], [4.3, 2.508, 23.178], [6.887, 7.753, 24.282], [6.402, 7.862, 18.999], [9.542, 2.208, 17.616], [1.636, 0.762, 24.287], [8.186, 5.997, 24.652], [9.552, 2.506, 23.181], [6.741, 2.559, 20.742], [5.74, 2.505, 24.706], [2.932, 9.514, 24.657], [8.487, 1.443, 14.072], [1.498, 9.48, 20.867], [7.956, 4.25, 20.57], [0.085, 9.446, 19.418], [0.079, 2.698, 19.203], [2.742, 5.959, 16.59], [6.768, 5.898, 20.571], [7.846, 0.714, 20.612], [2.887, 4.26, 22.693], [2.937, 6.012, 24.648], [2.934, 2.515, 24.655], [9.554, 6.006, 23.18], [1.46, 6.023, 20.801], [9.274, 7.768, 19.125], [4.012, 6.017, 21.05], [9.55, 9.509, 23.184], [6.885, 0.752, 24.284], [4.01, 9.468, 20.957], [5.743, 6.006, 24.703], [4.304, 6.009, 23.175], [5.927, 4.076, 15.594], [0.166, 4.257, 22.895], [9.251, 6.039, 21.06], [0.749, 0.929, 14.523], [1.641, 4.26, 24.282], [4.299, 9.509, 23.182], [5.739, 9.505, 24.71], [2.887, 0.766, 22.7], [1.23, 5.131, 16.231], [6.021, 7.907, 16.469], [8.888, 0.119, 18.948], [9.29, 4.425, 19.132], [0.673, 5.607, 14.633], [4.058, 2.525, 21.068], [3.38, 7.352, 12.773], [7.661, 6.492, 16.458], [6.691, 4.001, 18.489], [6.713, 0.318, 12.319], [9.188, 6.551, 15.026], [5.46, 5.982, 17.277], [7.006, 4.69, 16.706], [6.486, 0.788, 18.91], [8.604, 4.31, 15.83], [7.294, 9.571, 16.764], [0.671, 9.8, 15.153], [2.913, 8.101, 17.121], [1.312, 4.352, 18.883], [1.252, 9.49, 16.837], [8.111, 0.559, 17.237], [1.162, 3.374, 16.172], [3.942, 0.891, 19.132], [9.975, 8.576, 14.678], [9.717, 2.368, 15.464], [10.464, 6.05, 17.144]]}, "structure_after_r2SCAN": {"cell_angstrom": [10.5, 10.5, 30.0], "elements": "O O Si O O Si O O O O Si Si O Si O O Si Si Si O Si O O O Si Si O O O O Si Si O O O O Si O O O O O Si O Si Si O Si O O O O Si O O O O O O O O Si O Si Si Si O O Si O O O O O Hf O O O O O O Hf Hf Hf Hf O Hf Hf O O O O O O O Hf O Hf O O O O O O Hf O Hf Hf O O Hf O Hf O O O O O Hf Hf Hf O O Hf O O O Hf O O O Hf Hf O O Hf O O O O Hf Hf O O Mo Lu O O O O O O O O Lu O Mo O O O Mo Lu O O Mo O O O Lu O", "tags": "10011100110111100111001010010100011010000001010000110001011001111111010121122121211112211111222221211221122211222122111111112222111221221211222211111111111111111111111111", "positions_angstrom": [[8.668, 4.939, 12.015], [4.109, 6.675, 7.416], [1.584, 4.051, 7.94], [9.249, 10.147, 12.022], [6.51, 6.266, 11.294], [1.568, 4.281, 11.114], [2.352, 7.379, 5.663], [8.678, 5.124, 7.557], [3.715, 2.181, 9.907], [8.81, 3.684, 9.651], [1.629, 8.667, 6.384], [7.916, 6.416, 12.079], [2.224, 0.013, 9.624], [1.531, 9.053, 9.51], [7.692, 1.678, 16.453], [1.655, 8.47, 8.01], [7.398, 9.168, 8.473], [3.995, 8.305, 13.752], [8.281, 0.862, 12.554], [2.828, 3.606, 11.877], [3.836, 0.393, 6.241], [2.869, 3.189, 7.472], [4.998, 7.561, 14.737], [0.127, 3.354, 7.775], [2.83, 6.821, 11.295], [7.943, 5.652, 6.193], [7.91, 9.407, 5.373], [10.501, 9.096, 9.985], [6.96, 10.434, 7.552], [2.372, 8.113, 10.491], [5.672, 6.67, 7.836], [6.789, 10.482, 5.932], [5.194, 10.15, 5.691], [4.807, 10.414, 10.428], [2.784, 8.685, 14.792], [5.534, 3.272, 6.598], [9.14, 9.061, 10.844], [0.074, 8.82, 5.896], [6.182, 8.06, 8.532], [6.534, 6.389, 6.505], [7.602, 4.289, 5.32], [2.514, 9.981, 5.99], [3.943, 3.288, 6.242], [4.52, 9.616, 12.963], [9.007, 8.393, 6.098], [5.204, 0.226, 12.006], [3.984, 0.674, 7.847], [2.973, 6.073, 6.41], [8.116, 2.613, 7.223], [3.692, 1.853, 5.488], [0.217, 3.499, 11.548], [1.747, 4.26, 9.525], [9.042, 3.619, 8.071], [3.614, 4.779, 5.588], [7.008, 1.477, 5.287], [4.01, 6.095, 10.461], [8.846, 6.849, 5.546], [1.547, 5.849, 11.519], [7.882, 6.741, 13.662], [8.65, 8.45, 7.697], [5.913, 5.393, 8.804], [3.707, 0.646, 9.434], [8.378, 2.216, 11.641], [9.121, 3.572, 11.225], [4.145, 2.867, 11.3], [5.47, 5.409, 10.392], [8.834, 7.542, 11.332], [5.352, 3.914, 11.0], [7.038, 2.917, 6.057], [7.893, 9.571, 9.927], [1.665, 5.462, 7.162], [4.614, 1.712, 12.324], [1.114, 5.536, 24.431], [2.158, 2.136, 20.528], [3.277, 3.834, 20.289], [8.754, 7.278, 22.422], [6.033, 0.282, 22.617], [7.343, 9.085, 20.552], [8.798, 2.026, 24.377], [1.983, 7.237, 18.66], [1.108, 2.037, 24.436], [5.821, 9.036, 19.006], [3.244, 7.245, 20.361], [0.651, 5.58, 19.085], [5.882, 5.581, 18.952], [1.106, 9.039, 24.437], [7.506, 3.777, 24.004], [8.494, 7.318, 20.27], [9.922, 9.06, 20.78], [5.288, 8.753, 17.093], [4.52, 7.14, 18.798], [4.753, 3.755, 18.853], [8.754, 3.775, 22.419], [8.798, 9.023, 24.382], [6.033, 3.782, 22.614], [2.256, 7.288, 24.008], [0.783, 0.284, 22.62], [3.145, 0.331, 20.316], [3.504, 7.293, 22.421], [9.985, -0.255, 15.921], [1.604, 0.354, 18.892], [8.754, 0.274, 22.424], [6.033, 7.285, 22.616], [9.913, 1.943, 20.598], [5.823, 2.024, 19.131], [0.781, 7.287, 22.621], [4.918, 2.033, 22.903], [7.504, 7.278, 24.007], [7.081, 7.384, 18.75], [10.043, 1.695, 17.364], [2.254, 0.287, 24.011], [8.803, 5.522, 24.377], [10.169, 2.031, 22.906], [7.36, 2.076, 20.431], [6.357, 2.03, 24.431], [3.549, 9.038, 24.382], [8.788, 1.286, 13.981], [2.116, 8.999, 20.506], [8.559, 3.784, 20.294], [0.741, 8.955, 19.002], [0.694, 2.224, 18.96], [3.308, 5.585, 16.249], [7.389, 5.436, 20.32], [8.492, 0.197, 20.349], [3.505, 3.785, 22.418], [3.554, 5.537, 24.372], [3.552, 2.04, 24.38], [10.171, 5.531, 22.905], [2.079, 5.533, 20.572], [9.93, 7.28, 18.861], [4.644, 5.544, 20.759], [10.167, 9.034, 22.908], [7.503, 0.277, 24.008], [4.62, 8.988, 20.705], [6.361, 5.531, 24.428], [4.921, 5.534, 22.9], [6.504, 3.729, 15.263], [0.783, 3.782, 22.62], [9.877, 5.555, 20.784], [1.22, 0.294, 14.236], [2.259, 3.785, 24.006], [4.917, 9.034, 22.907], [6.356, 9.03, 24.435], [3.504, 0.291, 22.425], [1.813, 4.711, 15.891], [6.706, 7.468, 15.932], [9.469, -0.393, 18.626], [9.897, 3.937, 18.853], [1.208, 5.117, 14.291], [4.669, 2.055, 20.787], [3.394, 7.241, 12.724], [8.341, 6.0, 16.247], [7.254, 3.643, 18.26], [6.772, 0.26, 12.359], [9.66, 5.929, 14.625], [6.107, 5.583, 16.956], [7.581, 4.228, 16.431], [7.118, 0.32, 18.601], [9.181, 3.856, 15.466], [7.753, 9.354, 16.349], [0.956, 9.345, 15.182], [3.462, 7.721, 16.802], [1.928, 3.862, 18.649], [1.53, 8.979, 16.924], [8.48, 0.264, 17.085], [1.733, 2.942, 15.929], [4.578, 0.392, 18.872], [10.616, 7.952, 14.497], [10.308, 1.917, 15.229], [11.071, 5.55, 16.865]]}, "run_times": ["melt and quench of 2 cells with the learned potential PET-MAD, 64 runs (170 atoms): 2,502 to 6,261 s each on 4 vCPUs (AMD EPYC, Intel Xeon).", "r²SCAN relaxation, 128 runs (170 atoms): 121 to 1,230 s each on 16 vCPUs (AMD EPYC, Intel Xeon).", "HSE06 single point, 4 runs (170 atoms): 420 to 879 s each on 16 vCPUs (AMD EPYC)."]}